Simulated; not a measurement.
{"formula": "HgSnSe", "space_group": "Cmme", "property": "Seebeck coefficient against doping and temperature", "of": {"carriers": "holes"}, "method": {"name": "Boltzmann equation at a constant relaxation time, on r²SCAN's bands with spin–orbit coupling and without rVV10", "program": "The DFT code and BoltzTraP2 26.3.1", "known_error": "In our tests on six undoped semimetals at 300 K, it had the wrong sign in four, and missed the measured coefficients by 9 to 177 μV/K. In later tests with the DFT code on ScAs and WSi₂, whose bands overlap by over 1 eV, it had the right signs, and missed their small coefficients by up to 7 μV/K. Our only test on a doped crystal whose bands overlap by over 0.1 eV in r²SCAN was Cu₃SbSe₄, which is really a semiconductor, and there it missed measured coefficients by up to 340 μV/K."}, "notes": ["Each mass is that of one parabolic band with as many holes and the same conductivity or Seebeck coefficient. Those are of the holes alone, and count the undoped crystal's own among them.", "The values without an axis are for grains of all orientations side by side.", "While one sign of carrier conducts, the coefficient depends on how the relaxation time changes with energy, and not on its length. The second set of values has scattering in proportion to the density of states, which in doped crystals missed measurements by more, nearly always falling short, and sometimes had the wrong sign. Among undoped semimetals it had the measured sign in CoSi, NbP, NbAs, TaAs and ScAs, but on r²SCAN's bands not in Fe₂VAl.", "Doping only moves the Fermi level in the static crystal's bands, which is crude at 10²¹ per cm³. Phonon drag and polarons are left out, and whether the crystal can be so doped or so heated isn't calculated."], "caution": "Some of these results are doubtful; see the notes after them.", "values": {"seebeck_coefficient_microvolt_per_K": null}, "structure": {"cell": {"a": 5.913, "b": 6.014, "c": 8.958}, "sites": [["Hg", "4c", 0, 0, 0], ["Sn", "4g", 0, 0.25, 0.3358], ["Se", "4g", 0, 0.25, 0.6445]], "relaxed_in": "r²SCAN+rVV10", "starting_structure": "a calculated one from the Alexandria database"}, "ground_state": {"method": "r²SCAN+rVV10", "program": "dft", "energy_above_hull_meV_per_atom": 43, "magnetic_order": "none"}, "notes_on_the_results": {"notes": ["The interpolation misses further points by about 47 meV, which is more than our check allows. So the figures are only a guide, and aren't counted as this crystal's values.", "The undoped crystal's own electrons and holes change the coefficient by 10 μV/K or more up to 10²¹ per cm³ at 300 K, up to 10²¹ at 600 K and up to 10²¹ at 900 K, and the second set's often at heavier doping and lower temperature too. Those values, of which some even have their sign reversed, hang on the overlap, and on giving electrons and holes the same relaxation time. r²SCAN can close a real gap.", "The bands have an overlap of 2.55 eV, against an overlap of 2.75 eV without spin–orbit coupling. A narrow gap or an overlap can change much with the method, and these results with it.", "Within 0.3 eV of their top, the valence bands have maxima at the zone-boundary point k = (0, 0, 0.5) (one valley). Here k is in the reciprocal axes of the conventional cell. Valleys with a barrier of under 15 meV between them count as one.", "BoltzTraP2 interpolated the bands from 607 k-points that symmetry leaves distinct, and misses further points in and around the overlap by about 47 meV.", "If the real crystal has a gap, even HSE06 may leave it too narrow or closed, since the structure was relaxed without one, which can move the bonds that set it.", "The undoped values hang on the overlap, and the coefficient above all on the assumption that electrons and holes have the same relaxation time.", "No doping that was calculated gives the coefficient the carriers' own sign, so they have no power factor.", "The remaining notes are on the crystal's structure and ground state.", "The crystal's relaxation began in space group C2/m with 6 atoms in the primitive cell, and ended within 0.03 Å of the higher symmetry of space group Cmme."]}, "run_times": {"this_property": ["r²SCAN single point, 2 runs (6 atoms): 10 s (64 k-points) and 29 s (588 k-points) on 4 vCPUs (AMD EPYC).", "r²SCAN single point with band energies (6 atoms, 300 k-points, bands at 364 k-points): 14 s on 16 vCPUs (AMD EPYC).", "r²SCAN+SOC single point with band energies, 3 runs (6 atoms, 384 k-points): from 38 s (bands at 77 k-points) to 60 s (bands at 299 k-points) on 16 vCPUs (AMD EPYC), summing to 2.4 min.", "BoltzTraP2, band interpolation and Boltzmann transport (6 atoms, 9 bands, 607 irreducible k-points): 7 s on 4 vCPUs (AMD EPYC).", "BoltzTraP2, band interpolation and search for valleys (6 atoms, 9 bands, 607 irreducible k-points): 5 s on 4 vCPUs (AMD EPYC).", "Together these used 45 vCPU-minutes."]}}